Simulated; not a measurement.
{"formula": "BaRh2Ge2", "space_group": "P2_1/c", "property": "relaxed structure and formation energy", "method": {"name": "r²SCAN", "program": "dft", "known_error": "On alloys and other crystals with few anions or none in our tests, it missed measured formation enthalpies by 0.05 eV per atom and volumes by 1.5% on average. Its competing phases and elements may have used any of our builds. Put on one zero, their energies agreed within 0.13 meV per atom in nine of ten, but about one magnetic run in fifty ended in another state."}, "notes": ["A learned potential took the relaxation's first steps, and DFT finished it. No distortion of lower symmetry was looked for, except any that an order of spins or orbitals brings, so the crystal may be unstable against one.", "The hull is built from a list of measured and predicted phases of these elements, in the same method. Most of those were relaxed by a learned potential and then loosely by DFT, which in a few left the potential's cell as it was.", "In our tests the cohesive energies of 22 transition metals missed by 0.4 eV per atom on average, and a compound carries its elements' errors in proportion.", "The states at the Fermi level are averaged over about 0.1 eV.", "A label such as Rh1 counts that element's sites, in the structure's order.", "The formation energy is relative to bcc Ba, fcc Rh and diamond Ge."], "values": {"formation_energy_eV_per_atom": -0.808, "energy_above_hull_meV_per_atom": 16, "cohesive_energy_eV_per_atom": 4.94, "band_gap_eV": 0.0, "states_at_fermi_level_per_eV_per_atom": 0.35, "unenhanced_sommerfeld_coefficient_mJ_per_K2_per_mol_of_atoms": 0.82, "density_g_per_cm3": 7.44, "volume_Å3_per_atom": 21.81, "magnetic_order": "none", "dimensions_of_bonding": 3, "is_polar": false, "nearest_neighbours_Å": {"Rh–Ge": 2.38, "Ba–Rh": 3.25}, "neighbours": {"Ba": "8 Rh at 3.25 to 4.05 Å, 9 Ge at 3.47 to 3.97 Å and 1 Ba at 4.14 Å [1 more Ge at 4.26 Å]", "Rh1": "4 Ge at 2.41 to 2.50 Å, 2 Rh at 2.96 and 3.01 Å and 3 Ba (1 at 3.25, 1 at 3.44 and 1 at 3.61 Å)", "Rh2": "4 Ge (2 at 2.38, 1 at 2.42 and 1 at 2.46 Å), 3 Rh (2 at 2.96 and 1 at 3.01 Å) and 4 Ba at 3.58 to 3.80 Å", "Ge1": "4 Rh at 2.41 to 2.50 Å, 1 Ge at 2.71 Å and 4 Ba at 3.48 to 3.72 Å [1 more Ba at 3.97 Å]", "Ge2": "4 Rh (2 at 2.38 and 2 at 2.42 Å), 4 Ba at 3.47 to 3.84 Å and 5 Ge at 3.64 to 3.86 Å [1 more Ba at 4.26 Å]"}, "lowest_mixture_of_other_formulas": [{"formula": "Ba2Rh5Ge4", "space_group": "Fmmm", "share_of_atoms": 0.44, "formation_energy_eV_per_atom": -0.721, "structure_is_from": "Alexandria"}, {"formula": "Ba2Rh4Ge5", "space_group": "Cmcm", "share_of_atoms": 0.44, "formation_energy_eV_per_atom": -0.712, "structure_is_by_analogy": true}, {"formula": "BaRhGe", "space_group": "P4/nmm", "share_of_atoms": 0.12, "formation_energy_eV_per_atom": -0.769, "structure_is_from": "OQMD"}], "energy_above_that_mixture_meV_per_atom": -85}, "structure": {"cell": {"a": 8.179, "b": 6.772, "c": 7.884, "beta": 92.85}, "sites": [["Ba", "4e", 0.234, 0.115, 0.4949], ["Rh", "4e", 0.1439, 0.6652, 0.6695], ["Rh", "4e", 0.3755, 0.6019, 0.3894], ["Ge", "4e", 0.0747, 0.5797, 0.3663], ["Ge", "4e", 0.4405, 0.6517, 0.6885]], "relaxed_in": "r²SCAN", "before_relaxation": {"source": "a calculated one from the Open Quantum Materials Database", "space_group": "P2_1/c", "cell": {"a": 8.252, "b": 6.82, "c": 7.97, "beta": 93.05}, "sites": [["Ba", "4e", 0.235, 0.1157, 0.4968], ["Rh", "4e", 0.1439, 0.6659, 0.6686], ["Rh", "4e", 0.3751, 0.6023, 0.3905], ["Ge", "4e", 0.0741, 0.5791, 0.3649], ["Ge", "4e", 0.441, 0.6508, 0.6902]]}}, "notes_on_the_results": {"notes": ["The crystal lies 16 meV per atom above another structure of this formula, one from the Materials Project in space group I4/mmm. That structure has a formation energy of −0.824 eV per atom and 21.4 Å³ per atom, and is listed with 5 atoms in its primitive cell. On its own mesh of k-points, that structure's gap is zero in r²SCAN. The Materials Project or the COD lists a sample in that space group.", "The relaxed crystal is itself among the listed phases, one built by analogy with a form of BaRh₂Si₂.", "No lower state came from starting with parallel spins."]}, "run_times": {"relaxation_and_ground_state": ["The learned potential PET-MAD, first guess at the structure, which DFT may not use (20 atoms): 10 s on 4 vCPUs (AMD EPYC).", "r²SCAN single point (20 atoms, 24 k-points, spin-polarised): 33 s on 4 vCPUs (Intel Xeon).", "r²SCAN single point, 4 runs (20 atoms): from 15 s (80 k-points, light settings) to 33 s (210 k-points) on 16 vCPUs (Intel Xeon), summing to 99 s.", "r²SCAN relaxation (20 atoms, 90 k-points, 5 steps): 65 s on 16 vCPUs (Intel Xeon).", "r²SCAN single point with band energies (20 atoms, 120 k-points, bands at 171 k-points): 67 s on 16 vCPUs (Intel Xeon).", "Together these used 64 vCPU-minutes."]}}